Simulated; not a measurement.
{"formula": "NpB2C", "space_group": "R-3m", "property": "altermagnetism and spin splitting", "method": {"name": "r²SCAN", "program": "dft", "known_error": "Its classing of a given order agreed with a second analysis for all 137 antiferromagnets in our tests, so it is as sure as the calculated order and structure."}, "notes": ["These values belong to the calculated collinear order, which may well not be the real one, and another order would have others.", "The values leave out spin–orbit coupling.", "The remaining notes are on the crystal's structure and ground state.", "A partly filled 5f shell has several states in r²SCAN, and a calculation can end in one that is up to 0.1 eV per atom above the lowest, with another gap and another ranking of the magnetic orders. In our tests, r²SCAN's volumes for metals with moments on uranium, plutonium or americium ran from 6% too small to 15% too large.", "The moments on neptunium are the spins alone, without the orbital moment, which opposes the spin and is usually as large or larger. The real moments on neptunium, and their order, may be quite different, and in many such metals they vanish.", "DFT can miss strong correlation in the 5f bands of neptunium, so the real states at the Fermi level may be quite different.", "r²SCAN can give a metal moments that are too large, or that the real one lacks, and can choose the wrong order."], "caution": "The crystal's structure or ground state is in some doubt; see the notes after the results.", "values": {"is_altermagnet": false, "largest_spin_moment_within_a_sphere_μB": 3.07}, "measured": ["Measured: ordered moment 0.3 μB (for Np, 4 K, 237Np Mössbauer spectroscopy)."], "structure": {"cell": {"a": 6.566, "c": 10.968}, "sites": [["Np", "3a", 0, 0, 0], ["Np", "6c", 0, 0, 0.3133], ["B", "18g", 0.2739, 0, 0.5], ["C", "9d", 0.5, 0, 0.5]], "relaxed_in": "r²SCAN", "starting_structure": "a calculated one from the Materials Project"}, "ground_state": {"method": "r²SCAN", "program": "dft", "energy_above_hull_meV_per_atom": 0, "magnetic_order": "antiferromagnetic"}, "notes_on_the_results": {"notes": ["In the calculated order, spins are opposed in all of the Np1–Np2 pairs at 3.44 Å and in 1/3 at 3.80 Å. An element's sites are numbered as they come in the structure. The real crystal's pattern can be another.", "It isn't an altermagnet, since a translation takes one spin's atoms to the other's, which makes the two spins' bands the same at every k-point. None of the orders that were searched is one.", "The remaining notes are on the crystal's structure and ground state.", "In its magnetic order, a distortion shifts atoms by up to 0.02 Å, which is averaged out in the structure that is given."]}}